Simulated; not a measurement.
{"material": "amorphous Si₇₂Ba₂₃B₅ oxide", "family": "silicate glasses and oxynitrides", "design": {"base": "Si", "second": "Ba", "second_percent": 23, "third": "B", "third_percent": 5, "fourth": null, "fourth_percent": 0, "nitrogen": 0}, "nominal_atomic_percent": {"B": 1.82, "Ba": 8.38, "O": 63.57, "Si": 26.23}, "method": "One cell of this glass, which learned potentials quenched from the melt and DFT then relaxed. One cell's values scatter about the glass's. Springs kept the hot anions from pairing. So fast a quench leaves more disorder than a real glass has, and the composition may really crystallise or unmix. VASP then calculated the cells in r²SCAN+rVV10 at one k-point, without spin. A cell counts as relaxed if no force is over 0.15 eV/Å. A learned potential proposes how the ions follow a strain or a field, and directions in which it slides are pinned. That can leave one cell's modulus a fifth too high. The moduli are Voigt's averages, an upper bound. Neighbours are counted within 1.32 times the cation's usual distance to its three nearest anions, and their means are over the cations. The mean bond length averages each kind of bond's median. The formation energy is from the elements' crystals and molecules, whose runs had their own cutoff and k-meshes, with no correction. The electrons' responses are plain r²SCAN's. The spectrum is of independent electrons on a finer mesh, with the empty bands raised by HSE06's shift. Tauc's line is fitted where α is 30,000 to 200,000 per cm, and no gap is given where it ends well below the cells' lowest transitions. The index is at 633 nm, from ε∞ in a finite field, with that spectrum's dispersion.", "check_against_measurements": {"summary": "Against measurements on dense films and bulk glasses of oxides and oxynitrides, this method's mean error, and its root-mean-square error in a change, were: density 1% low and 5% (45 cases); Young's modulus 18% low and 21% (29 cases); index 1% high and 3% (34 cases); dielectric constant κ 3% low and 37% (76 cases); Tauc gap 13% low and 23% (31 cases, and 1 with no value). Over amorphous materials of all sorts, they were 1% high and 2% for 50 bond lengths, and 1% high and 13% for 53 coordination numbers. No formation energy or thermal conductivity was compared.", "properties": {"density": {"bar": "met", "least_change_taken_as_resolved": "12%"}, "Young's modulus": {"bar": "missed, with an error in a change of 21% (23% among films), against a bar of 11% and 64% for predicting no change", "least_change_taken_as_resolved": "26%"}, "refractive index": {"bar": "missed, with an error in a change of 4.1% among films, against a bar of 3.5% and 19% for predicting no change", "least_change_taken_as_resolved": "7%"}, "dielectric constant κ": {"bar": "missed, with an error in a change of 37% (45% among films), against a bar of 15% and 90% for predicting no change", "least_change_taken_as_resolved": "45%"}, "Tauc gap": {"bar": "missed, with an error in a change of 23%, against a bar of 9% and 39% for predicting no change", "least_change_taken_as_resolved": "26%"}, "mean bond length": {"bar": "missed, with an error in a change of 2.7% among films, against a bar of 2% and 22% for predicting no change", "least_change_taken_as_resolved": "4%"}, "mean coordination number": {"bar": "missed, with an error in a change of 13% (15% among films), against a bar of 10% and 69% for predicting no change", "least_change_taken_as_resolved": "17%"}}}, "atoms_in_the_cell": {"B": 2, "Ba": 8, "O": 63, "Si": 26}, "density_g_per_cm3": 3.056, "youngs_modulus_gpa": 47.017, "mean_coordination": 4.694, "mean_bond_length_angstrom": 2.051, "formation_energy_ev_per_atom": -3.038, "static_dielectric_constant": 7.06, "refractive_index": 1.55, "tauc_gap_ev": 6.598, "bulk_modulus_gpa": 27.372, "shear_modulus_gpa": 19.369, "electronic_dielectric_constant": 2.369, "hse06_gap_between_levels_at_gamma_ev": 5.677, "failures": [], "structure_from_the_learned_potential": {"cubic_cell_side_angstrom": 11.647, "positions_angstrom": {"B": [[5.395, 2.892, 4.19], [1.772, 10.25, 0.204]], "Ba": [[5.433, 8.346, 9.044], [9.942, 7.404, 10.445], [1.913, 3.263, 4.773], [4.651, 5.468, 2.146], [7.347, 7.054, 5.534], [1.241, 7.067, 2.273], [7.598, 3.746, 8.322], [10.352, 11.413, 8.183]], "O": [[3.351, 1.738, 9.763], [8.563, 1.212, 1.405], [6.756, 9.212, 7.062], [1.034, 10.769, 8.375], [4.409, 3.772, 8.556], [1.835, 3.217, 8.096], [6.649, 3.43, 3.847], [5.299, 9.147, 11.259], [0.855, 7.031, 7.798], [10.017, 10.457, 5.41], [10.81, 8.39, 1.026], [8.241, 6.708, 0.528], [3.648, 10.857, 9.052], [9.45, 10.483, 2.098], [9.738, 2.987, 11.615], [5.51, 1.96, 5.223], [0.291, 8.81, 6.001], [10.163, 5.84, 2.318], [1.913, 9.631, 10.653], [3.801, 4.89, 6.275], [9.244, 3.513, 3.13], [5.929, 5.77, 7.792], [10.298, 8.557, 8.146], [9.539, 4.875, 9.76], [10.984, 4.713, 4.662], [3.769, 1.667, 7.168], [0.218, 3.919, 2.405], [8.867, 8.014, 2.84], [11.086, 0.922, 2.146], [4.138, 11.585, 11.524], [1.957, 0.649, 2.71], [6.681, 11.343, 0.209], [4.886, 10.266, 1.97], [11.138, 2.821, 9.334], [7.658, 5.638, 2.923], [10.406, 6.714, 6.234], [3.179, 0.65, 4.946], [5.091, 6.499, 4.618], [3.716, 7.789, 2.311], [11.369, 4.434, 7.208], [1.014, 11.397, 0.329], [3.379, 6.232, 8.473], [2.55, 5.688, 4.11], [8.781, 4.717, 6.303], [7.957, 0.072, 6.432], [11.211, 9.084, 3.492], [3.007, 7.36, 6.151], [11.536, 1.817, 6.87], [7.419, 3.565, 1.282], [9.032, 0.671, 3.883], [2.786, 8.684, 8.402], [5.267, 11.251, 6.269], [2.294, 4.853, 1.117], [3.022, 9.96, 3.732], [5.778, 0.575, 9.522], [7.453, 2.017, 10.785], [7.381, 10.228, 4.701], [2.284, 9.667, 1.328], [8.336, 11.356, 9.715], [4.272, 3.271, 3.626], [0.846, 11.057, 4.718], [0.104, 4.493, 11.358], [1.269, 2.3, 0.758]], "Si": [[4.225, 0.392, 9.98], [2.208, 10.065, 9.09], [8.696, 6.599, 2.01], [4.437, 5.192, 7.752], [3.639, 6.176, 5.178], [7.145, 0.393, 10.448], [6.726, 10.546, 6.231], [4.457, 0.944, 5.904], [10.523, 3.845, 10.467], [3.586, 9.354, 2.307], [0.202, 2.992, 7.852], [10.32, 5.081, 6.153], [2.27, 11.35, 4.001], [10.537, 4.483, 3.123], [1.052, 3.905, 0.928], [10.079, 9.005, 2.279], [0.921, 0.893, 1.469], [8.651, 11.237, 5.002], [8.298, 2.465, 0.441], [2.436, 7.307, 7.661], [11.231, 7.83, 7.11], [7.72, 3.989, 2.83], [9.565, 0.421, 2.355], [11.443, 9.854, 4.903], [3.285, 2.593, 8.402], [5.3, 10.502, 0.411]]}}, "structure_relaxed_by_dft": {"cubic_cell_side_angstrom": 11.581, "positions_angstrom": {"B": [[5.454, 2.973, 4.335], [1.752, 10.229, 0.079]], "Ba": [[5.347, 8.121, 8.928], [10.23, 7.067, 10.453], [1.981, 3.183, 4.7], [4.639, 5.364, 2.015], [7.308, 6.941, 5.596], [1.294, 7.148, 2.38], [7.663, 3.236, 7.978], [10.31, 11.224, 8.385]], "O": [[3.087, 1.569, 9.657], [8.265, 1.284, 1.6], [6.827, 9.211, 7.181], [1.156, 10.787, 8.031], [4.177, 3.601, 8.473], [1.62, 2.988, 7.88], [6.707, 3.579, 4.15], [5.304, 8.967, 11.118], [0.853, 6.838, 7.673], [10.103, 10.487, 5.589], [10.874, 8.437, 1.025], [8.441, 6.581, 0.589], [3.717, 10.684, 8.925], [9.366, 10.517, 1.96], [9.409, 2.915, 0.026], [5.508, 2.067, 5.413], [0.3, 8.646, 5.91], [10.258, 5.904, 2.518], [1.763, 9.678, 10.414], [3.762, 4.763, 6.177], [9.245, 3.564, 3.213], [5.895, 5.525, 7.722], [10.371, 8.473, 8.208], [9.345, 4.709, 9.653], [11.063, 4.643, 4.766], [3.588, 1.476, 7.084], [0.261, 3.863, 2.455], [8.914, 8.09, 2.83], [10.926, 1.039, 2.011], [4.246, 11.485, 11.36], [1.849, 0.665, 2.683], [6.806, 11.133, 11.378], [5.031, 10.198, 1.823], [11.063, 2.698, 9.461], [7.746, 5.757, 3.089], [10.246, 6.648, 6.263], [3.362, 0.644, 4.719], [5.112, 6.385, 4.535], [3.791, 7.74, 2.191], [11.114, 4.362, 7.341], [0.967, 11.343, 0.313], [3.364, 6.108, 8.372], [2.58, 5.584, 4.001], [8.685, 4.622, 6.103], [7.964, 0.149, 6.492], [11.179, 9.298, 3.464], [3.02, 7.247, 6.045], [10.938, 1.739, 6.982], [7.258, 3.711, 1.553], [9.12, 0.662, 3.943], [2.716, 8.558, 8.286], [5.309, 11.161, 6.201], [2.18, 4.94, 1.018], [3.044, 9.899, 3.524], [5.649, 0.801, 9.31], [6.865, 2.197, 11.113], [7.509, 10.158, 4.79], [2.43, 9.629, 1.096], [8.283, 0.835, 9.409], [4.383, 3.248, 3.623], [1.037, 10.988, 4.832], [11.44, 4.464, 11.399], [1.263, 2.338, 0.708]], "Si": [[4.163, 0.368, 9.823], [2.212, 10.01, 8.861], [8.794, 6.627, 2.105], [4.39, 5.003, 7.677], [3.664, 6.056, 5.085], [6.984, 0.762, 10.288], [6.787, 10.503, 6.28], [4.472, 0.911, 5.867], [10.268, 3.716, 10.476], [3.693, 9.309, 2.12], [11.541, 2.873, 7.888], [10.22, 5.008, 6.162], [2.334, 11.281, 3.908], [10.575, 4.481, 3.228], [0.971, 3.933, 0.922], [10.083, 9.093, 2.23], [0.854, 0.941, 1.413], [8.736, 11.223, 5.111], [7.972, 2.554, 0.646], [2.423, 7.169, 7.545], [11.178, 7.725, 7.074], [7.724, 4.114, 3.063], [9.439, 0.496, 2.347], [11.47, 9.867, 4.959], [3.067, 2.424, 8.289], [5.411, 10.373, 0.237]]}}, "run_times": ["melt and quench on the learned potential PET-MAD-S 1.6 (with VASP's single points, to correct its pressure), 6 runs (99 to 101 atoms): 5,243 to 6,402 s each on 4 vCPUs (AMD EPYC).", "r²SCAN+rVV10 relaxation in VASP, 6 runs (99 to 101 atoms): 357 to 4,277 s each on 16 vCPUs (AMD EPYC).", "r²SCAN response to a field in VASP, 4 runs (99 to 101 atoms): 990 to 1,886 s each on 16 vCPUs (AMD EPYC, Intel Xeon).", "r²SCAN response to a field in VASP (again, by damped steps, as the Born charges had missed their sum rule), 2 runs (99 atoms): 1,629 to 2,878 s each on 16 vCPUs (AMD EPYC).", "r²SCAN+rVV10 force constants in VASP, 4 runs (99 to 101 atoms): 584 to 973 s each on 16 vCPUs (AMD EPYC).", "r²SCAN+rVV10 elastic constants in VASP, 6 runs (99 to 101 atoms): 903 to 1,471 s each on 16 vCPUs (AMD EPYC, Intel Xeon).", "HSE06 levels in VASP, 4 runs (99 to 101 atoms): 200 to 238 s each on 16 vCPUs (AMD EPYC, Intel Xeon).", "r²SCAN optical spectrum in VASP, 4 runs (99 to 101 atoms): 502 to 862 s each on 16 vCPUs (AMD EPYC)."]}